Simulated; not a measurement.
{"title": "A matched pair for the selective deposition of Ru: Ru(tmm)(CO)₃, with aniline as the inhibitor, on Ru(10-10) and on SiO₂", "precursor": "Ru(tmm)(CO)₃ [tricarbonyl(trimethylenemethane)ruthenium]", "inhibitor": "aniline", "series": ["Selective deposition: Ru(tmm)(CO)₃ [tricarbonyl(trimethylenemethane)ruthenium], after aniline, on two surfaces. The first is each member in turn, and the second is amorphous SiO₂ with 4.1 OH per nm²"], "method": "Plane-wave PAW DFT, on periodic slabs. Learned potentials quenched any glass and proposed the poses and paths, and r²SCAN+rVV10 refined the lowest, so it gives the structures, bond lengths and charges. The other functionals' energies are single points on those structures, with hybrids only where the slab has a gap. A lower pose or path may exist, and only a few sorts of first reaction were searched. On a layer those were up to three sorts at what is left of the surface, and one attack on the inhibitor.", "known_errors": "Such calculations failed our test of whether they predict a measured selectivity. A kinetic rule, which we fixed beforehand, turned their energies into a call of growth on one surface, on the other, or with no selectivity. It was right for 22 of 50 published cases (44%), where always saying “no selectivity” is right for 25. Of the 25 selective cases it got 6 and had 3 backwards, and it called 9 of the other 25 selective. Where all the functionals agreed it was right for 19 of 38. On 24 further cases it got 11, as does that same guess. This tests the slabs, the energies and that rule together, and says nothing of any one energy's accuracy. The simpler comparisons of rates that are given here weren't tested themselves, and neither they nor the methods' agreement should be read as a forecast of whether or where a film grows. Each surface is one small, ideal patch, which is taken to stay as it is. A rate is that of the most reactive site that was found, however scarce, so a face with few such sites can seem as reactive as one with many. Steps, grain boundaries, dirt, later reactions, the precursor's decomposition in the gas and the growth of nuclei are left out, so a ratio of first steps' rates isn't a film's selectivity. This method's transition states missed our check against measurements: r²SCAN+rVV10 put 18 of 19, mostly of small molecules on silicon and metals, lower against the gas than experiments do, and was off by 0.38 eV on average (76% of their mean size, or 3.7 decades in a rate at 250 °C), and rev-vdW-DF2 by 0.30 eV (59%). A second check judged r²SCAN+rVV10's mean errors by pass marks that we fixed beforehand. Its measurements are mostly of small molecules, and its desorptions mostly of weakly bound ones, near 200 K. The 55 free-energy barriers to desorption from metals were 22% off, mostly too high, which passes, but is no better than guessing one value for all (rev-vdW-DF2 was 30% off, mostly too low, and misses). Without Au and Ag r²SCAN+rVV10's error is 32%, which would miss. The 31 on bare oxides and graphite were 18% off, which passes (rev-vdW-DF2 was 29% off, and misses). The 20 prefactors of desorption were 1.5 decades off, mostly too high, which only just passes, but is no better than guessing one value for all. The 16 free-energy barriers to a first reaction on metals were 26% off, mostly too low, which misses (rev-vdW-DF2 was 26% off, mostly too low, and misses). The 14 free-energy barriers to a layer's decomposition on metals were 51% off, mostly too high, which misses, and is no better than guessing one value for all (rev-vdW-DF2 was 50% off, and misses). The worst was four times too high, in a perfect layer that left its fragments no free site, and 3 more layers gave no value. The 10 chances that a precursor reacts at a collision were 4.2 decades off, too high in 8, which misses, and is no better than guessing one value for all (rev-vdW-DF2 was 4.0 decades off, too high in 8, and misses). About half of those references are our estimates from the dose that saturates a face, whereas the calculation is for its best site. The 12 chances that H₂ or CH₄ reacts at a collision with a metal were 1.6 decades off, too high in 12, which passes (rev-vdW-DF2 was 1.0 decades off, too high in 10, and passes). The 43 full layers' densities were 27% off, which misses. On metals the outcome was right for 42 of 43 molecules that react on heating, and 18 of 27 that leave whole, which misses. Another 5 of its slowest cases hadn't ended. No rate was checked for a precursor of Mo, Ru or Hf, on a native oxide, or for any precursor on a layer. The SiO₂ slab isn't in its lowest form. The values here count from the slab as it was prepared, unless they say otherwise.", "definitions": "Energies are electronic ones, in eV, with no zero-point term. A binding energy, a top and a reaction energy count from the surface and the molecule apart, and are negative where they lie lower. A reaction's top is its highest saddle, or what stands in for one, and its products may lie higher still. Its barrier is that top above the whole molecule's bound state, as it's given. No barrier was searched between that state and the gas or a path's start, so the desorption barrier is taken as the binding's size. A reaction's values are those of the site where its path was followed, and its product may lie lower at another. A table of the fastest reaction's rates takes each method's own fastest at each temperature. But on a layer each reaction's way in from the gas was followed too, and gives the top where it's the harder step. A star marks what is bound to the surface, and ·H a molecule or ligand that has taken up a hydrogen.", "rates": {"about": "Rates are by transition-state theory, from each named method's energies on r²SCAN+rVV10's structures, with a value for each temperature. The spread is the range of the methods' logarithms. rev-vdW-DF2 and optB88-vdW are close kin, so their agreement shows little. Gases are ideal, with their translation, rigid rotation, symmetry number and spin. Calculated vibrations are r²SCAN+rVV10's harmonic ones, of the whole molecule and of the surface's light atoms that it engages. A small imaginary one counts as real, and any under 50 cm⁻¹ is raised to that. Estimated vibrations come from a rule of ours, which turns a gas's rigid motions into soft vibrations and is fitted to calculated ones, so their prefactors are only typical ones. On 919 calculated states, most of them outside that fit, it misses the free energy's thermal part by 12% on average (about 13-fold in a rate at 280 °C), and by far more with bulky ligands, so it's shifted to match a like calculated state where there is one. For a bulky precursor that is bonded or reacting on an insulator's layer, that shift instead comes from fits of ours to how tightly its structure is held, made on about 4,000 calculated states. With each face left out in turn, they miss those states' thermal part by 5% on average (about threefold in a rate at 250 °C). They're less sure in the most crowded states, and at a top that is no saddle. On a conductor's layer the same fits are used, and are less sure, since they were made on insulators. They're corrected there by half of their mean miss on the clean face, for that precursor or else for others. Every site is taken to cover 0.2 nm², to match the calculated one, to ignore its neighbours and to trap each molecule that strikes it while it's empty. Desorption follows from that by detailed balance. “At once” marks a constant over kT/h, about 10¹³ s⁻¹, where this theory fails and no spread is given. A reaction's rate is how fast an unreacted site is converted for good, if that were its only reaction. A product can fall back until its by-product leaves, or until a further step uses it up, which is assumed to take a second. Only the time that a site spends unreacted is counted, so a rate can exceed that step's. An H atom that splits off an arriving molecule on a metal is assumed not to return. The rate includes the wait for a molecule, so it can't exceed the collisions, and methods that all reach that limit may still differ on the barrier. Tunnelling, other conformers and a weakly bound molecule's free gliding are left out, so the spread isn't the whole error. These are single steps on an ideal face, and not rates of growth.", "celsius": [150, 250, 350], "pressures_Pa": {"precursor": 10, "inhibitor": 100}}, "surfaces": {"Ru(10-10)": {"is": "bare Ru(10-10)", "note": "In r²SCAN+rVV10 this slab is slightly lower with weak magnetic moments, which are probably an artefact of the functional.", "work_function_eV": {"r²SCAN+rVV10": 4.86}}, "SiO₂": {"is": "amorphous SiO₂ with 4.1 OH per nm²", "note": "This is one patch of 1.5 nm² of one glass, whose sites differ from each other and from other patches'. It has strained small rings, and hollows about 5 Å deep.", "its_form_here": "These are the values of another form of the surface, 0.02 eV below the prepared one in r²SCAN+rVV10, to which it relaxed once a molecule was taken off.", "slab's_band_edges_from_the_vacuum_eV": {"r²SCAN+rVV10": {"highest_filled": -7.92, "lowest_empty": -1.73}, "HSE06-D3(BJ)": {"highest_filled": -8.86, "lowest_empty": -1.55}}}}, "precursor_on_the_clean_surfaces": {"SiO₂": {"cell": "1.45 nm², 101 atoms before the gas, 1×1 k-points and 540 eV", "whole_molecule": {"held_by": "1 hydrogen bond between its O and the face's H", "shortest_distances_Å": {"its O to the face's H": 2.04}, "bader_charge_of_the_bound_molecule_e": 0.04, "binding_energy_eV": {"r²SCAN+rVV10": -0.86, "rev-vdW-DF2": -0.73, "optB88-vdW": -1.06, "HSE06-D3(BJ)": -0.93, "ωB97M-V": -0.89, "spread": "0.33 eV (38%)"}, "vibrations": "calculated", "desorption": {"log10_prefactor_per_second_at_250_C": 17.6, "log10_rate_constant_per_second": {"r²SCAN+rVV10": [8.8, 10.5, 11.6], "rev-vdW-DF2": [10.3, 11.7, 12.7], "optB88-vdW": [6.3, 8.5, 9.9], "HSE06-D3(BJ)": [7.9, 9.8, 11.0], "ωB97M-V": [8.4, 10.2, 11.4], "spread": [4.0, 3.2, 2.8]}}}, "fastest_reaction_by_r²SCAN+rVV10_at_250_C": {"equation": "O–H* + Ru(tmm)(CO)₃ → O–Ru(CO)₃(tmm·H)*", "doubts": ["Some of these results are doubtful; see the notes after them."], "sort": "addition of the face's O–H to its tmm ligand and its Ru", "lengths_at_its_top_Å": {"O–H, parting": 1.51, "H–C, forming": 1.3, "Ru–O, forming": 3.41}, "bader_charge_of_the_gas's_atoms_at_its_end_e": 0.73, "barrier_eV": {"r²SCAN+rVV10": 1.03, "rev-vdW-DF2": 0.96, "optB88-vdW": 0.96, "HSE06-D3(BJ)": 1.05, "ωB97M-V": 1.02, "spread": "0.09 eV (9%)"}, "top_eV": {"r²SCAN+rVV10": 0.17, "rev-vdW-DF2": 0.24, "optB88-vdW": -0.1, "HSE06-D3(BJ)": 0.12, "ωB97M-V": 0.13, "spread": "0.34 eV (200%)"}, "reaction_energy_eV": {"r²SCAN+rVV10": -1.23, "rev-vdW-DF2": -1.05, "optB88-vdW": -1.39, "HSE06-D3(BJ)": -1.19, "ωB97M-V": -1.33, "spread": "0.34 eV (28%)"}, "vibrations": "calculated", "log10_prefactor_per_second_at_250_C": 12.0, "notes_on_the_results": {"doubts": ["By r²SCAN+rVV10 at 250 °C its product mostly falls back, so its rate rests on the assumed further step, and would be higher if that is quicker.", "Its reaction energy is that of a lower form of the product, to which no way was calculated."]}}, "log10_rate_of_the_fastest_reaction_per_site_per_second": {"r²SCAN+rVV10": [-3.4, -3.8, -5.5], "rev-vdW-DF2": [-4.3, -5.5, -6.9], "optB88-vdW": [-0.3, -2.2, -4.2], "HSE06-D3(BJ)": [-2.8, -4.1, -5.8], "ωB97M-V": [-3.0, -3.0, -4.6], "spread": [4.0, 3.3, 2.7]}, "other_reactions": [{"equation": "Ru(tmm)(CO)₃ → Ru(tmm)(CO)₂* + CO", "doubts": ["Some of these results are doubtful; see the notes after them."], "r²SCAN+rVV10": {"reaction_energy_with_the_by_product_in_the_gas_eV": 0.93}, "notes_on_the_results": {"doubts": ["Its saddle is very loose, or another motion's."]}}]}}, "inhibitor_on_the_clean_surfaces": {"Ru(10-10)": {"cell": "0.92 nm², 64 atoms before the gas, 3×3 k-points and 510 eV", "whole_molecule": {"held_by": "6 bonds between its C and the face's Ru and 1 bond between its N and the face's Ru", "shortest_distances_Å": {"its C to the face's Ru": 2.14, "its N to the face's Ru": 2.16}, "its_most_stretched_bond": "C–C, by 6%", "bader_charge_of_the_bound_molecule_e": -0.43, "binding_energy_eV": {"r²SCAN+rVV10": -3.16, "rev-vdW-DF2": -2.88, "optB88-vdW": -2.62, "spread": "0.54 eV (17%)"}, "vibrations": "calculated", "desorption": {"log10_prefactor_per_second_at_250_C": 19.3, "log10_rate_constant_per_second": {"r²SCAN+rVV10": [-18.2, -11.0, -6.2], "rev-vdW-DF2": [-14.9, -8.3, -3.9], "optB88-vdW": [-11.8, -5.8, -1.8], "spread": [6.4, 5.2, 4.4]}}}, "fastest_reaction_by_r²SCAN+rVV10_at_250_C": {"equation": "aniline → C₆H₆N* + H*, by C–H scission", "sort": "scission of one of its C–H bonds", "lengths_at_its_top_Å": {"C–H, parting": 1.51}, "bader_charge_of_the_gas's_atoms_at_its_end_e": -0.89, "barrier_eV": {"r²SCAN+rVV10": 0.29, "rev-vdW-DF2": 0.27, "optB88-vdW": 0.36, "spread": "0.09 eV (31%)"}, "reaction_energy_eV": {"r²SCAN+rVV10": -3.59, "rev-vdW-DF2": -3.28, "optB88-vdW": -2.94, "spread": "0.65 eV (18%)"}, "vibrations": "calculated", "log10_prefactor_per_second_at_250_C": 13.1}, "log10_rate_of_the_fastest_reaction_per_site_per_second": {"r²SCAN+rVV10": [5.4, 5.4, 5.3], "rev-vdW-DF2": [5.4, 5.4, 5.3], "optB88-vdW": [5.4, 5.4, 5.3], "spread": [0.0, 0.0, 0.0]}, "other_reactions": [{"equation": "aniline → NHPh* + H*, by N–H scission", "doubts": ["Some of these results are doubtful; see the notes after them."], "r²SCAN+rVV10": {"reaction_energy_eV": -3.8}, "notes_on_the_results": {"doubts": ["Its reaction energy is that of a lower form of the product, to which no way was calculated."]}}]}, "SiO₂": {"cell": "1.45 nm², 101 atoms before the gas, 1×1 k-points and 540 eV", "whole_molecule": {"held_by": "1 hydrogen bond between its N and the face's H", "shortest_distances_Å": {"its N to the face's H": 1.73}, "bader_charge_of_the_bound_molecule_e": 0.11, "binding_energy_eV": {"r²SCAN+rVV10": -1.13, "rev-vdW-DF2": -1.03, "optB88-vdW": -1.3, "HSE06-D3(BJ)": -1.16, "ωB97M-V": -1.17, "spread": "0.27 eV (24%)"}, "vibrations": "calculated", "desorption": {"log10_prefactor_per_second_at_250_C": 17.4, "log10_rate_constant_per_second": {"r²SCAN+rVV10": [5.1, 7.5, 9.0], "rev-vdW-DF2": [6.3, 8.5, 9.9], "optB88-vdW": [3.1, 5.8, 7.7], "HSE06-D3(BJ)": [4.7, 7.2, 8.8], "ωB97M-V": [4.7, 7.1, 8.7], "spread": [3.2, 2.7, 2.2]}}}, "fastest_reaction_by_r²SCAN+rVV10_at_250_C": {"equation": "OH* + aniline → NHPh* + H₂O", "doubts": ["Some of these results are doubtful; see the notes after them."], "sort": "condensation of its N–H with the face's O–H group", "lengths_at_its_top_Å": {"N–H, parting": 1.34, "O–H, parting": 1.34, "Si–N, forming": 1.85, "H–O, forming": 1.18}, "barrier_eV": {"r²SCAN+rVV10": 1.66, "rev-vdW-DF2": 1.54, "optB88-vdW": 1.68, "HSE06-D3(BJ)": 1.67, "ωB97M-V": 1.8, "spread": "0.26 eV (16%)"}, "desorption_barrier_of_the_by_product_eV": {"r²SCAN+rVV10": 0.5, "rev-vdW-DF2": 0.38, "optB88-vdW": 0.46, "HSE06-D3(BJ)": 0.39, "ωB97M-V": 0.47, "spread": "0.12 eV (24%)"}, "vibrations": "calculated", "log10_prefactor_per_second_at_250_C": 11.8, "notes_on_the_results": {"doubts": ["An approximate top stands in for its transition state, so its rate is rough.", "Its top is a saddle that a separate search of ours found, and wasn't converged again here."]}}, "log10_rate_of_the_fastest_reaction_per_site_per_second": {"r²SCAN+rVV10": [-6.4, -4.9, -4.1], "rev-vdW-DF2": [-5.8, -4.7, -4.0], "optB88-vdW": [-6.5, -3.6, -3.0], "HSE06-D3(BJ)": [-6.5, -4.7, -4.0], "ωB97M-V": [-8.1, -5.9, -5.0], "spread": [2.3, 2.3, 2.0]}, "other_reactions": [{"equation": "aniline → NHPh* + H*, by N–H scission, opening one of the face's Si–O bonds", "r²SCAN+rVV10": {"reaction_energy_eV": -0.46}, "notes_on_the_results": {"doubts": ["At 250 °C its product mostly falls back."]}}]}}, "inhibitor_layers": {"Ru(10-10)": {"form": "a layer of C₆H₆N from aniline, held by C–Ru and N–Ru bonds (aniline → C₆H₆N* + ½ H₂)", "molecules_in_the_cell": 3, "molecules_per_nm2": 3.3, "height_Å": 3.7, "bonds_to_the_face": {"N–Ru": {"for_each_molecule": 1.3, "mean_Å": 2.07}, "C–Ru": {"for_each_molecule": 4.0, "mean_Å": 2.23}}, "share_of_the_face_hidden_from_above": 0.98, "widest_opening_from_above_Å": 0.4, "widest_opening_with_one_missing_Å": 3.5, "energy_of_adding_the_first_eV": {"r²SCAN+rVV10": -3.13, "rev-vdW-DF2": -2.96, "optB88-vdW": -2.72, "spread": "0.41 eV (13%)"}}, "SiO₂": {"form": "a layer of C₆H₆N from aniline, held by N–Si bonds, in place of some of the face's OH (aniline + OH* → C₆H₆N* + H₂O)", "molecules_in_the_cell": 5, "molecules_per_nm2": 3.4, "height_Å": 3.9, "bonds_to_the_face": {"N–Si": {"mean_Å": 1.7}}, "hydrogen_bonds": {"the face's O–H to its N": {"for_each_molecule": 0.2, "mean_Å": 1.78}, "its N–H to the face's O": {"for_each_molecule": 0.2, "mean_Å": 2.17}}, "share_of_the_face_hidden_from_above": 0.81, "widest_opening_from_above_Å": 3.2, "widest_opening_with_one_missing_Å": 4.3, "energy_of_adding_the_first_eV": {"r²SCAN+rVV10": 0.11, "rev-vdW-DF2": 0.12, "optB88-vdW": -0.07, "HSE06-D3(BJ)": -0.05, "ωB97M-V": 0.0, "spread": "0.19 eV (173%)"}, "notes_on_the_results": {"doubts": ["By r²SCAN+rVV10 this form wouldn't be taken up in 100 s at 100 Pa and then stay for a second, between 100 and 300 °C, so the layer may not form.", "At 200 °C, with the inhibitor at 100 Pa and what it gives off at 0.1 Pa, this layer's free energy is about 0.4 eV a cell above that of a layer of 1 molecule, by r²SCAN+rVV10 and a lone molecule's thermal terms. So it would fill only with more of the inhibitor, or less of that gas."]}}}, "precursor_on_a_full_layer": {"SiO₂": "It wasn't calculated, since this layer isn't shown to stay at any of these temperatures, by any of the methods."}, "precursor_on_a_layer_with_one_molecule_missing": {"Ru(10-10)": {"cell": "0.92 nm², with 90 atoms in the slab and its layer, 3×3 k-points and a cutoff of 540 eV", "whole_molecule": {"held_by": "bonding of its C to the face's Ru", "shortest_distances_Å": {"its C to the face's Ru": 2.24}, "height_of_its_Ru_above_the_undisturbed_layer's_highest_heavy_atom_Å": 2.5, "bader_charge_of_the_bound_molecule_e": -0.41, "binding_energy_eV": {"r²SCAN+rVV10": -0.94, "rev-vdW-DF2": -0.71, "optB88-vdW": -0.85, "spread": "0.23 eV (24%)"}, "vibrations": "estimated", "desorption": {"log10_prefactor_per_second_at_250_C": 17.9, "log10_rate_constant_per_second": {"r²SCAN+rVV10": [6.9, 9.1, 10.5], "rev-vdW-DF2": [9.7, 11.3, 12.3], "optB88-vdW": [8.0, 9.9, 11.2], "spread": [2.8, 2.2, 1.8]}}}, "fastest_reaction_by_r²SCAN+rVV10_at_250_C": {"equation": "Ru(tmm)(CO)₃ → C₇H₅O₃Ru* + H*, by C–H scission", "doubts": ["Some of these results are doubtful; see the notes after them."], "sort": "scission of one of its C–H bonds", "lengths_at_its_top_Å": {"C–H, parting": 1.61}, "barrier_eV": {"r²SCAN+rVV10": 0.36, "rev-vdW-DF2": 0.38, "optB88-vdW": 0.46, "spread": "0.10 eV (28%)"}, "reaction_energy_eV": {"r²SCAN+rVV10": -0.99, "rev-vdW-DF2": -0.7, "optB88-vdW": -0.76, "spread": "0.29 eV (29%)"}, "vibrations": "estimated", "log10_prefactor_per_second_at_250_C": 12.5, "notes_on_the_results": {"doubts": ["By r²SCAN+rVV10 at 250 °C its H could return within a second, so its rate holds only if that H is carried off."]}}, "log10_rate_of_the_fastest_reaction_per_site_per_second": {"r²SCAN+rVV10": [4.2, 4.2, 3.9], "rev-vdW-DF2": [3.9, 3.0, 2.4], "optB88-vdW": [4.1, 3.5, 2.8], "spread": [0.3, 1.2, 1.5]}, "other_reactions": [{"equation": "[C₆H₆N]* + Ru(tmm)(CO)₃ → [C₆H₆N]Ru(tmm)(CO)₂* + CO, where the inhibitor's group is in square brackets", "r²SCAN+rVV10": {"reaction_energy_with_the_by_product_in_the_gas_eV": 0.47}}]}, "SiO₂": "It wasn't calculated, since this layer isn't shown to stay at any of these temperatures, by any of the methods."}}